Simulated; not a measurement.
{"formula": "Si(CN2)2", "space_group": "Pn-3m", "property": "lattice thermal conductivity", "of": {"temperature_K": 300}, "method": {"name": "harmonic phonons by finite displacements in r²SCAN", "program": "Our DFT code for the forces and phonopy 4.13 for the interpolation, with our own scripts for the force constants and sums", "known_error": "In our tests of r²SCAN, 11 of 136 crystals with a measured structure had an imaginary mode, and in 7 crystals whose lowest mode was at 20i to 73i cm⁻¹, VASP's lay within 9 cm⁻¹ of it."}, "notes": ["The remaining notes are on the crystal's structure and ground state.", "The gap in r²SCAN is typically 20 to 30% too narrow, by our tests."], "caution": "Some of these results are doubtful; see the notes after them.", "values": {"conductivity_W_per_m_K": null}, "structure": {"origin_choice": 2, "cell": {"a": 6.641}, "sites": [["Si", "2a", 0.25, 0.25, 0.25], ["C", "4b", 0, 0, 0], ["N", "8e", 0.1043, 0.1043, 0.1043]], "relaxed_in": "r²SCAN", "starting_structure": "a calculated one from the Materials Project"}, "ground_state": {"method": "r²SCAN", "program": "our DFT code", "energy_above_hull_meV_per_atom": 222, "magnetic_order": "none"}, "notes_on_the_results": {"notes": ["No conductivity was calculated, since the Boltzmann equation needs every phonon to be real.", "There are imaginary modes at 6 of the 6 wavevectors that were calculated. The lowest calculated mode is 65i cm⁻¹ at Γ. It has 100% of its kinetic energy on N. N moves furthest. So the crystal would distort at 0 K, unless zero-point motion prevents it. Heat can make such a structure stable, which harmonic phonons can't show."]}, "run_times": {"this_property": ["Our DFT code, r²SCAN single point, 15 runs: from 8 s (14 atoms, 32 k-points) to 20 s (28 atoms, 16 k-points) on 4 vCPUs (AMD EPYC), summing to 3.7 min.", "Our DFT code, r²SCAN single point, 14 runs (56 atoms, 8 k-points): 9 to 17 s each on 16 vCPUs (AMD EPYC), summing to 3.3 min.", "Our DFT code, r²SCAN DFPT permittivity and Born charges with their ground state (14 atoms, 32 k-points, 32-point k-mesh for the density and further k-points of its own for the field's response): 12 s on 4 vCPUs (AMD EPYC).", "phonopy, phonon spectrum and thermal properties from given force constants (14 atoms): 3 s on 4 vCPUs (AMD EPYC).", "phonopy, phonon density of states from given force constants (14 atoms): 2 s on 4 vCPUs (AMD EPYC).", "Together these used 68 vCPU-minutes."]}}